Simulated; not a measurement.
{"formula": "AgBiSn2Te4", "space_group": "P2/m", "property": "Mössbauer parameters", "of": {"nucleus": "119Sn"}, "method": {"name": "r²SCAN+rVV10", "program": "dft", "known_error": "In our tests its isomer shifts missed 27 measured ones by 0.12 mm/s on average, and its splittings were typically a quarter off, and too large for tin(II)."}, "notes": ["The parameters are for atoms at rest. Velocities are for the γ ray of 23.87 keV. The splitting has the sign of eQVzz, for the excited level's tabulated quadrupole moment Q of −132 mb (Stone, IAEA, INDC(NDS)-0833, 2021). A site's number counts its element's sites in the structure's order.", "The isomer shift is against CaSnO₃ or SnO₂, from the density at the nucleus by a straight line that is fitted to the measured shifts of 27 sites. How well it ranks similar crystals hasn't been tested.", "Spin–orbit coupling is left out, which can move the gradients at and beside Bi, Sn and Te. In our tests it moved some heavy elements' by next to nothing, and Bi's in Bi₂Se₃ by over half.", "The remaining notes are on the crystal's structure and ground state.", "r²SCAN+rVV10 puts Cu's and Ag's filled d levels too high, so such a compound's gap is typically 0.6 to 1.1 eV too narrow, and can close."], "values": {"sites": {"Sn1": {"isomer_shift_mm_per_s": 3.26, "quadrupole_splitting_mm_per_s": 0.11, "Vzz_1e21_V_per_m2": -1.28, "asymmetry": 0.2, "Vzz_axis": "towards a neighbouring Te"}, "Sn2": {"isomer_shift_mm_per_s": 3.5, "quadrupole_splitting_mm_per_s": -0.16, "Vzz_1e21_V_per_m2": 1.91, "asymmetry": 0.2, "Vzz_axis": "towards a neighbouring Te"}}, "mean_isomer_shift_mm_per_s": 3.38}, "structure": {"cell": {"a": 7.591, "b": 4.447, "c": 7.604, "beta": 109.39}, "sites": [["Ag", "1a", 0, 0, 0], ["Bi", "1f", 0, 0.5, 0.5], ["Sn", "1e", 0.5, 0.5, 0], ["Sn", "1g", 0.5, 0, 0.5], ["Te", "2m", 0.2454, 0, 0.76], ["Te", "2n", 0.2414, 0.5, 0.2392]], "relaxed_in": "r²SCAN+rVV10", "starting_structure": "a calculated one from the Alexandria database"}, "ground_state": {"method": "r²SCAN+rVV10", "program": "dft", "energy_above_hull_meV_per_atom": 38, "magnetic_order": "none"}, "notes_on_the_results": {"notes": ["At Sn1, a coarser mesh of k-points changes the quadrupole splitting by 0.01 mm/s.", "By Löwdin's projections, Sn1's valence shell holds 1.81 s and 2.03 p electrons, of which the p orbital along the axis of Vzz holds 0.68 electrons, and the two across it 0.68 each on average; Sn2's valence shell holds 1.90 s and 1.95 p electrons, of which the p orbital along the axis of Vzz holds 0.64 electrons, and the two across it 0.66 each on average. These counts move charge from anions to cations, so they compare only between sites with like neighbours, and to about 0.03 electron. In our tests an imbalance of under 0.2 electron followed the gradient poorly. In a few test crystals an s electron was worth about +3.6 mm/s of shift, and a p electron −0.4.", "The remaining notes are on the crystal's structure and ground state.", "Spin–orbit coupling takes the ground state's density of states at the Fermi level from 0.12 to 0.19 per eV per atom."]}, "run_times": {"this_property": ["r²SCAN+rVV10 single point with electric field gradients, 2 runs (8 atoms): 18 s (768 k-points) and 38 s (1,584 k-points) on 16 vCPUs (AMD EPYC).", "r²SCAN+rVV10 single point (8 atoms, 384 k-points): 27 s on 16 vCPUs (AMD EPYC).", "Together these used 22 vCPU-minutes."]}}